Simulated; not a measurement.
{"material": "amorphous Sb₂₄As₁₀Te₅₈Se₈", "nominal_atomic_percent": {"As": 10.0, "Sb": 24.0, "Se": 8.0, "Te": 58.0}, "how_its_cells_were_made": "A learned potential (a NEP) cooled 6 melts of about 100 atoms (starting temperature 1200 K) at 0.7 K/ps, under 0.3 GPa, and another, PET-MAD, annealed them. VASP, in r²SCAN+rVV10 without spin, then relaxed each glass's atoms and volume at 0 K. The melts were cooled under a load, which was chosen to bring six trial glasses near their measured densities. So fast a quench leaves more disorder than a real glass has, and the composition may really crystallise or unmix.", "remarks": ["Some of these results are doubtful; see the notes after them."], "cell": "Number 4 of 5. One cell's values scatter about the glass's.", "atoms_in_the_cell": {"As": 10, "Sb": 24, "Se": 8, "Te": 58}, "structure": {"method": "A learned potential's quench, last relaxed in r²SCAN+rVV10 by our DFT code.", "cubic_cell_side_angstrom": 15.063, "positions_angstrom": {"As": [[10.61, 0.83, 13.23], [13.69, 13.63, 13.45], [1.43, 0.6, 14.54], [12.81, 2.2, 3.56], [7.19, 10.72, 13.01], [6.51, 4.07, 1.31], [4.68, 7.03, 14.95], [4.78, 11.14, 13.47], [9.31, 12.77, 0.04], [7.87, 13.09, 13.07]], "Sb": [[7.15, 11.07, 3.79], [10.6, 4.82, 11.0], [13.87, 2.96, 14.33], [12.54, 13.39, 6.4], [8.41, 7.31, 13.69], [11.34, 2.37, 7.0], [0.06, 9.6, 6.21], [11.15, 9.55, 4.13], [2.62, 10.43, 9.62], [12.39, 5.81, 2.45], [9.26, 12.62, 7.06], [11.84, 7.52, 7.95], [5.34, 0.36, 8.03], [6.73, 3.66, 5.56], [12.53, 13.44, 2.37], [8.11, 8.56, 7.04], [8.61, 0.59, 9.94], [1.7, 10.59, 0.96], [2.98, 6.75, 7.24], [3.98, 13.51, 1.46], [1.63, 5.7, 0.16], [6.77, 10.72, 10.31], [0.85, 2.04, 7.49], [0.77, 2.86, 11.25]], "Se": [[5.89, 7.55, 12.93], [3.95, 4.74, 14.43], [6.16, 0.62, 10.6], [10.36, 9.97, 7.07], [9.58, 6.39, 7.49], [11.54, 13.86, 12.33], [5.26, 2.96, 7.6], [13.49, 3.19, 5.67]], "Te": [[0.21, 14.28, 6.03], [0.84, 8.39, 2.67], [2.39, 4.06, 9.28], [6.7, 6.73, 1.54], [11.42, 8.25, 1.46], [4.56, 12.49, 10.11], [12.67, 4.84, 8.93], [9.61, 12.4, 3.88], [2.9, 1.96, 12.85], [6.98, 1.12, 14.95], [5.47, 13.81, 13.85], [5.78, 14.45, 3.6], [8.73, 10.43, 0.88], [8.27, 4.4, 13.31], [2.5, 6.83, 11.26], [0.07, 5.27, 12.61], [9.03, 12.37, 9.94], [12.92, 7.43, 5.18], [2.61, 11.1, 6.82], [4.89, 3.53, 3.35], [12.02, 2.41, 11.6], [8.29, 0.45, 7.1], [0.4, 3.59, 1.56], [4.44, 8.23, 9.67], [1.86, 12.43, 3.15], [11.08, 8.84, 10.91], [5.93, 6.27, 6.13], [8.64, 7.58, 10.78], [12.24, 0.19, 8.62], [2.47, 2.32, 5.18], [3.15, 1.13, 1.38], [0.76, 13.23, 8.71], [1.31, 5.43, 5.07], [3.95, 8.92, 5.65], [8.81, 3.18, 2.28], [4.63, 10.36, 0.91], [11.71, 6.9, 13.14], [8.35, 14.61, 1.72], [14.65, 0.26, 3.12], [12.05, 0.91, 0.4], [2.49, 0.42, 9.21], [11.58, 4.59, 14.99], [14.15, 11.84, 11.52], [2.05, 13.16, 14.0], [2.88, 6.44, 3.02], [8.48, 3.54, 9.29], [1.95, 8.86, 13.16], [14.31, 9.36, 12.65], [6.58, 4.43, 11.13], [13.4, 11.81, 0.27], [8.3, 8.43, 4.21], [13.62, 11.28, 3.85], [6.67, 11.62, 6.62], [3.6, 14.73, 5.38], [13.56, 11.19, 8.05], [0.52, 7.93, 8.4], [10.04, 5.0, 3.93], [10.91, 0.73, 4.63]]}}, "density": {"method": "The volume that VASP's r²SCAN+rVV10 gave after the learned potential's quench.", "known_error": "It was about 4% under the measured density in 32 chalcogenide glasses and films.", "g_per_cm3": 5.69}, "thermal_conductivity": {"method": "Calculated by the harmonic theory of Allen and Feldman, in r²SCAN+rVV10 without spin, by our plane-wave PAW DFT code. That relaxed the cell's atoms again at its volume, to 0.003 eV/Å, and found its force constants by perturbation theory, at 300 eV and Γ. They were interpolated to 4×4×4 wavevectors. The long-ranged forces of the Born charges are left out in this cell, where the filled and empty levels at that k-point, which may be a defect's, lie within 0.5 eV, and the levels there are smeared by 0.05 eV. A mode's diffusivity sums its couplings to the others by the heat flux, and we gave that sum's delta function a Gaussian's standard deviation of 0.27 meV, which is four spacings of the lower half of the modes. The modes have Bose–Einstein statistics, and the structure is frozen at every temperature. Anharmonicity, the long free paths of sound waves, any electrons' heat and a film's interfaces are left out.", "known_error": "It usually reads low, and it failed its check on changes. For about 35 chalcogenide glasses and films at room temperature, it gave a median of about 0.75 of the measured value, and 0.6 to 1.15 for eight in ten. Most bulk selenides read about 0.7, as did Ge₂Sb₂Te₅, the best-measured film, while one laboratory's films and two Te-rich glasses mostly read high. It followed the changes among bulk Ge–Ga–Se glasses, but among like tellurides it did worse than assuming none. Other temperatures are unchecked, and many such glasses soften or crystallise below 600 K.", "at_300_k_w_per_m_k": 0.141, "along_x_y_and_z_at_300_k_w_per_m_k": [0.121, 0.156, 0.147], "by_temperature_w_per_m_k": {"100 K": 0.133, "150 K": 0.138, "200 K": 0.14, "250 K": 0.141, "300 K": 0.141, "400 K": 0.142, "500 K": 0.142, "600 K": 0.142}}, "notes_on_the_results": {"remarks": ["1 of the 6 melts ended with crystallites or stacked layers, and is left out."]}, "run_times": ["r²SCAN+rVV10 relaxation, perturbation theory and Allen–Feldman sums in our DFT code (100 atoms): 2,857 s on 16 vCPUs (AMD EPYC)."]}